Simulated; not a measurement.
{"material": "amorphous Hf₅₄Si₄₆ oxide", "family": "amorphous high-κ oxides", "design": {"base": "Hf", "second": "Si", "second_percent": 46, "third": null, "third_percent": 0, "fourth": null, "fourth_percent": 0, "nitrogen": 0}, "nominal_atomic_percent": {"Hf": 18.0, "O": 66.67, "Si": 15.33}, "method": "One cell of this glass, which learned potentials quenched from the melt and DFT then relaxed. One cell's values scatter about the glass's. Springs kept the hot anions from pairing. So fast a quench leaves more disorder than a real glass has, and the composition may really crystallise or unmix. VASP then calculated the cells in r²SCAN+rVV10 at one k-point, without spin. A cell counts as relaxed if no force is over 0.15 eV/Å. A learned potential proposes how the ions follow a strain or a field, and directions in which it slides are pinned. That can leave one cell's modulus a fifth too high. The moduli are Voigt's averages, an upper bound. Neighbours are counted within 1.32 times the cation's usual distance to its three nearest anions, and their means are over the cations. The mean bond length averages each kind of bond's median. The formation energy is from the elements' crystals and molecules, whose runs had their own cutoff and k-meshes, with no correction. The electrons' responses are plain r²SCAN's. The spectrum is of independent electrons on a finer mesh, with the empty bands raised by HSE06's shift. Tauc's line is fitted where α is 30,000 to 200,000 per cm, and no gap is given where it ends well below the cells' lowest transitions. The index is at 633 nm, from ε∞ in a finite field, with that spectrum's dispersion.", "check_against_measurements": {"summary": "Against measurements on dense films and bulk glasses of oxides and oxynitrides, this method's mean error, and its root-mean-square error in a change, were: density 1% low and 5% (45 cases); Young's modulus 18% low and 21% (29 cases); index 1% high and 3% (34 cases); dielectric constant κ 3% low and 37% (76 cases); Tauc gap 13% low and 23% (31 cases, and 1 with no value). Over amorphous materials of all sorts, they were 1% high and 2% for 50 bond lengths, and 1% high and 13% for 53 coordination numbers. No formation energy or thermal conductivity was compared.", "properties": {"density": {"bar": "met", "least_change_taken_as_resolved": "12%"}, "Young's modulus": {"bar": "missed, with an error in a change of 21% (23% among films), against a bar of 11% and 64% for predicting no change", "least_change_taken_as_resolved": "26%"}, "refractive index": {"bar": "missed, with an error in a change of 4.1% among films, against a bar of 3.5% and 19% for predicting no change", "least_change_taken_as_resolved": "7%"}, "dielectric constant κ": {"bar": "missed, with an error in a change of 37% (45% among films), against a bar of 15% and 90% for predicting no change", "least_change_taken_as_resolved": "57%"}, "Tauc gap": {"bar": "missed, with an error in a change of 23%, against a bar of 9% and 39% for predicting no change", "least_change_taken_as_resolved": "26%"}, "mean bond length": {"bar": "missed, with an error in a change of 2.7% among films, against a bar of 2% and 22% for predicting no change", "least_change_taken_as_resolved": "4%"}, "mean coordination number": {"bar": "missed, with an error in a change of 13% (15% among films), against a bar of 10% and 69% for predicting no change", "least_change_taken_as_resolved": "17%"}}}, "atoms_in_the_cell": {"Hf": 18, "O": 66, "Si": 15}, "density_g_per_cm3": 5.825, "youngs_modulus_gpa": 101.417, "mean_coordination": 5.091, "mean_bond_length_angstrom": 1.937, "formation_energy_ev_per_atom": -3.318, "static_dielectric_constant": 9.849, "refractive_index": 1.793, "tauc_gap_ev": 5.852, "bulk_modulus_gpa": 77.476, "shear_modulus_gpa": 39.559, "electronic_dielectric_constant": 3.144, "hse06_gap_between_levels_at_gamma_ev": 5.785, "failures": [], "structure_from_the_learned_potential": {"cubic_cell_side_angstrom": 11.039, "positions_angstrom": {"Hf": [[8.778, 0.601, 1.776], [1.313, 6.566, 8.701], [4.699, 2.644, 2.889], [8.209, 5.798, 3.986], [7.293, 2.155, 4.972], [6.444, 2.132, 8.341], [0.949, 9.637, 4.293], [6.158, 9.765, 10.186], [5.612, 4.747, 6.4], [10.171, 3.163, 4.221], [6.004, 7.605, 4.925], [10.129, 1.929, 10.184], [1.154, 2.441, 1.455], [5.815, 10.719, 2.26], [0.872, 10.152, 7.893], [5.338, 6.057, 1.477], [2.513, 6.939, 5.945], [3.59, 0.425, 10.324]], "O": [[10.139, 9.65, 3.606], [6.367, 3.089, 10.06], [7.779, 10.216, 8.213], [10.74, 0.962, 8.184], [3.578, 4.959, 1.013], [8.188, 3.846, 4.296], [2.339, 0.62, 0.904], [5.969, 3.963, 1.619], [6.634, 0.756, 6.509], [2.824, 2.81, 2.519], [7.712, 10.2, 3.101], [8.326, 6.095, 10.346], [6.294, 6.296, 3.231], [4.472, 6.415, 5.53], [4.659, 10.062, 0.469], [8.854, 5.746, 2.141], [0.55, 7.704, 5.027], [2.108, 2.908, 7.609], [7.043, 6.029, 5.69], [9.429, 7.865, 0.953], [8.132, 7.921, 4.317], [9.249, 0.004, 10.344], [1.282, 0.427, 3.284], [6.605, 7.534, 0.688], [11.007, 3.528, 2.533], [10.31, 9.242, 8.667], [0.97, 10.508, 5.975], [1.935, 5.735, 4.434], [8.488, 1.958, 8.482], [6.307, 1.3, 3.427], [10.728, 5.603, 0.349], [1.4, 8.164, 7.508], [9.368, 3.731, 10.155], [8.539, 10.149, 5.664], [1.398, 5.344, 6.993], [0.261, 6.857, 2.598], [4.621, 6.302, 10.303], [5.499, 0.403, 9.282], [3.883, 7.171, 2.282], [10.562, 3.457, 7.608], [6.979, 3.309, 6.755], [5.396, 3.408, 4.666], [4.652, 3.39, 7.8], [5.323, 8.418, 9.019], [7.937, 2.165, 0.908], [4.006, 0.514, 3.02], [2.712, 4.703, 9.393], [2.536, 9.466, 2.455], [7.153, 10.614, 0.77], [3.414, 6.829, 7.944], [9.011, 1.563, 3.495], [0.756, 3.192, 5.369], [2.971, 8.495, 4.638], [10.512, 5.935, 8.888], [5.83, 5.916, 8.007], [8.057, 8.723, 10.036], [9.258, 1.939, 5.903], [5.313, 1.626, 1.06], [5.186, 9.052, 3.4], [2.042, 6.802, 10.535], [6.234, 9.098, 6.227], [3.527, 2.293, 9.835], [10.536, 1.207, 1.079], [10.227, 5.409, 4.543], [2.366, 10.626, 9.079], [0.851, 2.723, 10.582]], "Si": [[3.145, 5.64, 10.699], [10.144, 6.495, 1.541], [9.004, 9.87, 9.289], [0.947, 3.753, 6.845], [6.454, 2.737, 0.579], [3.661, 8.475, 3.141], [9.738, 2.05, 7.42], [2.579, 0.09, 2.411], [3.252, 3.319, 8.66], [9.728, 5.27, 10.127], [8.655, 9.455, 4.187], [4.839, 6.912, 8.75], [0.476, 6.33, 4.125], [8.098, 7.484, 0.081], [7.247, 10.28, 6.651]]}}, "structure_relaxed_by_dft": {"cubic_cell_side_angstrom": 11.017, "positions_angstrom": {"Hf": [[8.768, 0.57, 1.777], [1.302, 6.564, 8.697], [4.689, 2.629, 2.882], [8.2, 5.782, 3.995], [7.289, 2.14, 4.952], [6.419, 2.136, 8.308], [0.959, 9.628, 4.273], [6.162, 9.754, 10.159], [5.604, 4.733, 6.377], [10.156, 3.15, 4.208], [5.985, 7.587, 4.902], [10.068, 1.93, 10.173], [1.146, 2.445, 1.427], [5.802, 10.687, 2.254], [0.886, 10.135, 7.868], [5.328, 6.04, 1.477], [2.509, 6.936, 5.956], [3.599, 0.435, 10.31]], "O": [[10.12, 9.637, 3.578], [6.356, 3.085, 10.03], [7.776, 10.182, 8.195], [10.717, 0.936, 8.165], [3.561, 4.939, 1.03], [8.179, 3.831, 4.293], [2.328, 0.623, 0.892], [5.972, 3.951, 1.611], [6.619, 0.752, 6.501], [2.812, 2.775, 2.506], [7.684, 10.166, 3.098], [8.291, 6.094, 10.326], [6.284, 6.28, 3.224], [4.461, 6.401, 5.523], [4.657, 10.043, 0.471], [8.837, 5.731, 2.141], [0.541, 7.698, 5.011], [2.103, 2.902, 7.606], [7.023, 6.011, 5.674], [9.418, 7.852, 0.957], [8.116, 7.9, 4.326], [9.233, 11.006, 10.331], [1.262, 0.457, 3.278], [6.584, 7.532, 0.711], [10.977, 3.53, 2.516], [10.318, 9.2, 8.668], [0.99, 10.499, 5.956], [1.948, 5.734, 4.437], [8.465, 1.933, 8.463], [6.305, 1.298, 3.396], [10.699, 5.584, 0.33], [1.414, 8.156, 7.476], [9.306, 3.731, 10.117], [8.531, 10.14, 5.651], [1.399, 5.336, 6.991], [0.28, 6.826, 2.584], [4.608, 6.293, 10.302], [5.487, 0.413, 9.256], [3.86, 7.156, 2.273], [10.538, 3.439, 7.596], [6.972, 3.303, 6.732], [5.387, 3.397, 4.652], [4.636, 3.388, 7.791], [5.334, 8.398, 9.002], [7.947, 2.144, 0.88], [4.001, 0.513, 3.017], [2.692, 4.716, 9.386], [2.513, 9.468, 2.459], [7.153, 10.588, 0.768], [3.41, 6.814, 7.943], [8.978, 1.555, 3.491], [0.766, 3.192, 5.354], [2.954, 8.491, 4.635], [10.475, 5.928, 8.85], [5.826, 5.886, 8.002], [8.043, 8.704, 10.022], [9.242, 1.924, 5.887], [5.309, 1.615, 1.046], [5.162, 9.03, 3.397], [2.027, 6.811, 10.533], [6.218, 9.081, 6.207], [3.515, 2.313, 9.852], [10.523, 1.202, 1.079], [10.214, 5.393, 4.538], [2.382, 10.618, 9.049], [0.821, 2.731, 10.532]], "Si": [[3.123, 5.643, 10.704], [10.13, 6.472, 1.534], [9.002, 9.832, 9.272], [0.948, 3.746, 6.837], [6.457, 2.727, 0.57], [3.634, 8.46, 3.133], [9.718, 2.029, 7.406], [2.563, 0.122, 2.408], [3.238, 3.323, 8.663], [9.687, 5.262, 10.088], [8.643, 9.433, 4.178], [4.841, 6.89, 8.743], [0.486, 6.317, 4.119], [8.075, 7.476, 0.098], [7.234, 10.256, 6.638]]}}, "run_times": ["melt and quench on the learned potential PET-MAD-S 1.6 (with VASP's single points, to correct its pressure), 4 runs (99 atoms): 6,362 to 6,954 s each on 4 vCPUs (AMD EPYC).", "r²SCAN+rVV10 relaxation in VASP, 6 runs (99 to 102 atoms): 349 to 802 s each on 16 vCPUs (AMD EPYC, Intel Xeon).", "r²SCAN response to a field in VASP, 4 runs (99 to 102 atoms): 686 to 1,959 s each on 16 vCPUs (AMD EPYC, Intel Xeon).", "r²SCAN+rVV10 force constants in VASP, 4 runs (99 to 102 atoms): 441 to 911 s each on 16 vCPUs (AMD EPYC, Intel Xeon).", "r²SCAN+rVV10 elastic constants in VASP, 6 runs (99 to 102 atoms): 809 to 1,372 s each on 16 vCPUs (AMD EPYC, Intel Xeon).", "HSE06 levels in VASP, 4 runs (99 to 102 atoms): 198 to 257 s each on 16 vCPUs (AMD EPYC, Intel Xeon).", "r²SCAN optical spectrum in VASP, 4 runs (99 to 102 atoms): 440 to 832 s each on 16 vCPUs (AMD EPYC, Intel Xeon).", "melt and quench on the learned potential PET-MAD-S 1.6, 2 runs (102 atoms): 4,410 to 4,995 s each on 4 vCPUs (AMD EPYC, Intel Xeon)."]}